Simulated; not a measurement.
{"formula": "Rb6AuBr5", "space_group": "C2/m", "property": "orbital make-up of the electronic states", "method": {"name": "r²SCAN+rVV10, with Löwdin's projections of the states", "program": "our DFT code", "known_error": "In our tests on 61 crystals, our DFT code and VASP agreed within 0.05 eV on a centre and 1 point on a share nine times in ten, but another choice of orbitals often changes a share by 10 to 60% of itself, and typically moves a centre by 0.1 eV, or by 0.3 for an early metal's d and 0.7 for a metal's p."}, "notes": ["Our DFT code projects the states on free atoms' orbitals, made orthogonal by Löwdin's method, and our own script averages over energy, so counts and shares are approximate.", "A shell's centre is the mean energy of the middle 80% of its filled states, over all its element's atoms, and its marks are the means around their 10% and 90% points. Its count includes its share of the bonds, so a formally empty shell has one too.", "Energies are from the valence-band top, and states are counted down to −12 eV, or −17 for Rb 4p and Br 4p. A shell may have gaps between its marks, so its centre is a mean and needn't be a level. Weight in a distant band can pull a mark far out, and the centre too.", "The shares of the highest filled and the lowest empty state are means over any states that are degenerate with them. Those within 0.3 eV can differ, since a flatter band nearby can outweigh that state.", "These states are calculated without spin–orbit coupling, which would split Au 5d, Br 4p and Rb 4p.", "The remaining notes are on the crystal's structure and ground state.", "In our tests on compounds of Rh, Ir, Pd, Pt or Au with oxygen or a halogen, the gap in r²SCAN+rVV10 was typically 30 to 50% narrower than HSE06's, which may itself be too wide.", "With spin–orbit coupling a gap in r²SCAN+rVV10 is usually too narrow, so it needn't be nearer the real one than the gap without."], "caution": "Some of these results are doubtful; see the notes after them.", "structure": {"cell": {"a": 8.389, "b": 14.529, "c": 8.388, "beta": 109.47}, "sites": [["Rb", "4i", 0.2512, 0, 0.7492], ["Rb", "8j", 0.249, 0.3326, 0.7493], ["Au", "2a", 0, 0, 0], ["Br", "2d", 0, 0.5, 0.5], ["Br", "4g", 0, 0.3333, 0], ["Br", "4h", 0, 0.1662, 0.5]], "relaxed_in": "r²SCAN+rVV10", "starting_structure": "a calculated one from the Alexandria database"}, "values": {"filled_shells": {"Rb 4p": {"electrons_per_atom": 6.0, "centre_eV": -9.55, "lower_mark_eV": -9.6, "upper_mark_eV": -9.5}, "Au 5d": {"electrons_per_atom": 10.0, "centre_eV": -0.85, "lower_mark_eV": -1.0, "upper_mark_eV": -0.8}, "Br 4p": {"electrons_per_atom": 5.8, "centre_eV": -1.23, "lower_mark_eV": -1.6, "upper_mark_eV": -1.0}}, "shares_within_0.3_eV_of_the_valence_band_top_percent": {"Br 4p": 10, "the rest": 90}, "shares_within_0.3_eV_of_the_conduction_band_bottom_percent": {"Br 4p": 3, "the rest": 97}, "shares_of_the_highest_filled_state_percent": {"Br 4p": 11, "the rest": 89}, "shares_of_the_lowest_empty_state_percent": {"Br 4p": 4, "the rest": 96}}, "ground_state": {"method": "r²SCAN+rVV10", "program": "our DFT code", "energy_above_hull_meV_per_atom": 23, "magnetic_order": "none"}, "notes_on_the_results": {"notes": ["The highest energy at which Rb 4p holds most of the states is −9.42 eV, and the next band begins 7.65 eV above that.", "The rest of the states lies in shells that aren't named, such as most elements' outer s, or in no orbital, as between the atoms. At the valence-band top and conduction-band bottom it is so large that the named shells are a poor description. Most metals' empty p shells aren't projected on, so their neighbours' counts and shares take in part of that weight."]}, "run_times": {"this_property": ["Our DFT code, r²SCAN+rVV10 single point with density of states (12 atoms, 4×4×4 k-mesh, 448-point k-mesh for the density of states): 52 s on 16 vCPUs (Intel Xeon)."]}}